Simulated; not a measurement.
{"formula": "CrFe14Ge", "space_group": "Cmmm", "property": "relaxed structure and formation energy", "method": {"name": "r²SCAN", "program": "dft", "known_error": "On magnetic metals in our tests, it missed measured formation enthalpies by 0.08 eV per atom and volumes by 2% on average. Its competing phases and elements may have used any of our builds. Put on one zero, their energies agreed within 0.13 meV per atom in nine of ten, but about one magnetic run in fifty ended in another state."}, "notes": ["A learned potential took the relaxation's first steps, and DFT finished it. No distortion of lower symmetry was looked for, except any that an order of spins or orbitals brings, so the crystal may be unstable against one.", "The hull is built from a list of measured and predicted phases of these elements, in the same method. Most of those were relaxed by a learned potential and then loosely by DFT, which in a few left the potential's cell as it was.", "In our tests the cohesive energies of 22 transition metals missed by 0.4 eV per atom on average, and a compound carries its elements' errors in proportion.", "The states at the Fermi level are averaged over about 0.1 eV.", "A label such as Fe1 counts that element's sites, in the structure's order.", "Our list of phases has no other structure of this formula, so none was compared.", "r²SCAN puts the magnetic metals Cr, Fe and Co too low in energy beside many of their compounds, so one that has been made can seem unstable, most of all where that element is among its competing phases. In our tests, the formation energies of CoSb, Co₂P, Zr₂Co, HfCo₂, FeGe, FeSi and Cr₃Si lay about 0.1 to 0.2 eV per atom above measured ones, but those of Pt's alloys with Cr or Fe (CrPt₃, FePt, FePt₃ and Fe₃Pt) lay about as far below.", "r²SCAN can give a metal moments that are too large, or that the real one lacks, and can choose the wrong order."], "structure": {"cell": {"a": 5.911, "b": 8.036, "c": 8.037}, "sites": [["Cr", "2a", 0, 0, 0], ["Fe", "2c", 0.5, 0, 0.5], ["Fe", "2d", 0, 0, 0.5], ["Fe", "4e", 0.25, 0.25, 0], ["Fe", "4f", 0.25, 0.25, 0.5], ["Fe", "8n", 0, 0.2524, 0.248], ["Fe", "8o", 0.2479, 0, 0.2553], ["Ge", "2b", 0.5, 0, 0]], "relaxed_in": "r²SCAN", "before_relaxation": {"source": "a calculated one from the Alexandria database", "space_group": "Cmmm", "cell": {"a": 5.81, "b": 8.001, "c": 7.991}, "sites": [["Cr", "2a", 0, 0, 0], ["Fe", "2c", 0.5, 0, 0.5], ["Fe", "2d", 0, 0, 0.5], ["Fe", "4e", 0.25, 0.25, 0], ["Fe", "4f", 0.25, 0.25, 0.5], ["Fe", "8n", 0, 0.2513, 0.25], ["Fe", "8o", 0.2467, 0, 0.2518], ["Ge", "2b", 0.5, 0, 0]]}}, "values": {"formation_energy_eV_per_atom": 0.007, "energy_above_hull_meV_per_atom": 41, "cohesive_energy_eV_per_atom": 4.54, "band_gap_eV": 0.0, "states_at_fermi_level_per_eV_per_atom": 0.62, "unenhanced_sommerfeld_coefficient_mJ_per_K2_per_mol_of_atoms": 1.47, "density_g_per_cm3": 7.89, "volume_Å3_per_atom": 11.93, "magnetic_order": "ferrimagnetic", "kind_of_order_is_decided_in_this_method": true, "net_moment_μB_per_formula_unit": 33.2, "dimensions_of_bonding": 3, "is_polar": false, "nearest_neighbours_Å": {"Fe–Fe": 2.45, "Cr–Fe": 2.49, "Fe–Ge": 2.49}, "neighbours": {"Cr": "12 Fe (4 at 2.49, 4 at 2.52 and 4 at 2.84 Å) and 2 Ge at 2.96 Å", "Fe1, Fe2 and Fe4": "12 Fe (8 at 2.45 to 2.51 and 4 at 2.81 to 2.87 Å)", "Fe3": "10 Fe (4 at 2.48, 4 at 2.87 and 2 at 2.96 Å), 2 Cr at 2.49 Å and 2 Ge at 2.49 Å", "Fe5": "10 Fe (8 at 2.48 to 2.51 and 2 at 2.84 to 2.87 Å), 1 Ge at 2.82 Å and 1 Cr at 2.84 Å", "Fe6": "12 Fe (6 at 2.45 to 2.50 and 6 at 2.81 to 2.98 Å), 1 Cr at 2.52 Å and 1 Ge at 2.54 Å", "Ge": "12 Fe (4 at 2.49, 4 at 2.54 and 4 at 2.82 Å) and 2 Cr at 2.96 Å"}, "lowest_mixture_of_other_formulas": [{"formula": "Fe15Ge", "space_group": "Cmmm", "share_of_atoms": 0.833, "formation_energy_eV_per_atom": -0.034, "structure_is_by_analogy": true}, {"formula": "Fe9Ge", "space_group": "C2/m", "share_of_atoms": 0.104, "formation_energy_eV_per_atom": -0.05, "structure_is_by_analogy": true}, {"formula": "Cr", "share_of_atoms": 0.062}], "energy_above_that_mixture_meV_per_atom": 41}, "notes_on_the_results": {"notes": ["The formation energy is relative to antiferromagnetic bcc Cr, ferromagnetic bcc Fe and diamond Ge."]}, "run_times": {"relaxation_and_ground_state": ["The learned potential PET-OMat, first guess at the structure, which DFT may not use (16 atoms): 12 s on 4 vCPUs (AMD EPYC).", "r²SCAN single point, with its SCF unconverged (16 atoms, 48 k-points, spin-polarised): 2.3 min on 4 vCPUs (AMD EPYC).", "r²SCAN single point, 3 runs (16 atoms, spin-polarised): from 2.3 min (48 k-points) to 3.6 min (180 k-points, light settings) on 16 vCPUs (AMD EPYC), summing to 9.4 min.", "r²SCAN relaxation, 3 runs (16 atoms, spin-polarised): from 34 s (216 k-points, 6 steps) to 76 s (240 k-points, 13 steps) on 16 vCPUs (AMD EPYC), summing to 2.5 min.", "r²SCAN single point (16 atoms, 180 k-points, light settings): 10 s on 4 vCPUs (AMD EPYC).", "r²SCAN single point, 89 runs (spin-polarised): from 8 s to 2.0 min (both of those: 16 atoms, 180 k-points, light settings) on 16 vCPUs, summing to 36 min.", "r²SCAN single point with band energies (16 atoms, 1,152 k-points, bands at 193 k-points, spin-polarised): 91 s on 16 vCPUs (AMD EPYC).", "Together these used 13 vCPU-hours."]}}